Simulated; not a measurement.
{"formula": "LaZnIn5", "space_group": "P4/mmm", "property": "surface energy and work function", "of": {"face": "(1 1 2)", "termination": "2 In, with LaZnIn at 0.26 Å beneath it as cut"}, "method": {"name": "r²SCAN on a slab", "program": "dft", "known_error": "In our r²SCAN tests, work functions were 0.2 eV too low on average and up to 0.7 (37 faces of 16 crystals), and five elements' mean surface energies within 21% of measurement; compounds' are untested."}, "notes": ["The surface stress is rough: in our test on one face of a metal, it went from 0.8 to 1.9 N/m with the mesh and the thickness.", "The cut breaks 14.2 In–In (3.02 to 3.44 Å), 8.5 La–In (3.34 to 3.44 Å) and 5.7 Zn–In (2.86 Å) bonds per nm², for the two new faces together.", "The slab is bare and stoichiometric. A learned potential (PET-OMat) chose its cut and starting positions, from which r²SCAN relaxed it. A reconstruction may have been missed, and no other thickness was tried."], "values": {"surface_energy_J_per_m2": 0.58, "work_function_eV": 3.83, "tensile_surface_stress_averaged_over_directions_N_per_m": 1.7, "outer_atoms_move_out_from_slab_middle_A": {"In": 0.04}}, "structure": {"cell": {"a": 4.865, "c": 7.593}, "sites": [["La", "1a", 0, 0, 0], ["Zn", "1b", 0, 0, 0.5], ["In", "1c", 0.5, 0.5, 0], ["In", "4i", 0, 0.5, 0.3011]], "relaxed_in": "r²SCAN", "starting_structure": "a calculated one from the Alexandria database", "slab": {"atoms": 35, "thickness_A": 12.7, "surface_cell": {"a": 6.88, "b": 10.25, "gamma": 90.0}}}, "ground_state": {"method": "r²SCAN", "program": "dft", "energy_above_hull_meV_per_atom": 37, "magnetic_order": "none"}, "run_times": {"this_property": ["The learned potential PET-OMat, first guess at the structure, which DFT may not use (7 atoms): 13 s on 4 vCPUs (AMD EPYC).", "The learned potential PET-OMat, screening and relaxations of candidate slabs, 3 runs (at most 112 atoms): from 34 s (1 face) to 4.5 min (13 faces) on 16 vCPUs (AMD EPYC), summing to 5.8 min.", "r²SCAN relaxation in a fixed cell, 5 runs (cell with vacuum): from 21 s (14 atoms, 64 k-points, 5 steps) to 2.5 min (35 atoms, 24 k-points, 6 steps) on 16 vCPUs, summing to 5.9 min.", "r²SCAN single point, 6 runs: from 9 s (14 atoms, 576 k-points) to 67 s (42 atoms, 48 k-points, cell with vacuum) on 16 vCPUs (AMD EPYC), summing to 3.0 min.", "r²SCAN single point, 4 runs: from 40 s (7 atoms, 1,296 k-points) to 2.6 min (7 atoms, 1,248 k-points) on 4 vCPUs (Intel Xeon), summing to 6.1 min.", "Together these used 4.3 vCPU-hours.", "These runs were for 5 cuts of its faces together."]}}